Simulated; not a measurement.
{"formula": "HfZrCu2", "space_group": "P4/mmm", "property": "optical response and colour of a metal", "method": {"name": "r²SCAN", "program": "dft", "known_error": "In our tests on 21 metals, its reflectance near 633 nm missed the measured one by 4 percentage points in the median, but by 19 to 28 in copper, TiN and AuAl₂, and in an earlier test by 38 in VN."}, "notes": ["The spectrum is that of independent particles, without local fields or spin–orbit coupling. The free electrons' damping isn't calculated, but taken as 0.1 eV. The transitions between bands are smeared by 0.1 eV, and their lifetimes, which would smooth peaks and dips, are left out.", "A reflectance is a flat surface's at normal incidence, and the colour is that of its mirror reflection in daylight. They and ε are means over polarisations. The film is free-standing and has that mean ε, and the sunlight is AM1.5G. The sphere is far smaller than the wavelength, and a value for a range is a mean over photon energy.", "r²SCAN puts the filled d bands of Cu too high, so any transitions from them begin too low, in a true metal by some tenths of an eV. These are the figures of the magnetic order that is given, and can change much with that order. The plasma energy and colour can be far off if the moments are false.", "The lowest plasmon is taken as the first energy at which ε₁ rises through zero with an ε₂ under 2, or under 5 if that zero is sharp. The strongest peak of energy loss can lie far higher. Over 8 eV ε₁ often grazes zero, so the plasmon can be many eV wide, and another zero could have counted. Its energy hasn't been tested against measurement.", "The remaining notes are on the crystal's structure and ground state.", "r²SCAN can give a metal moments that are too large, or that the real one lacks, and can choose the wrong order."], "structure": {"cell": {"a": 3.235, "c": 6.528}, "sites": [["Hf", "1a", 0, 0, 0], ["Zr", "1b", 0, 0, 0.5], ["Cu", "2h", 0.5, 0.5, 0.2305]], "relaxed_in": "r²SCAN", "starting_structure": "a calculated one from the Alexandria database"}, "values": {"unscreened_plasma_energy_of_free_electrons_eV": 4.16, "least_unscreened_plasma_energy_over_polarisations_eV": 3.3, "polarisation_of_plasmon_and_onset": "across c", "lowest_plasmon_eV": 14.18, "interband_onset_eV": null, "reflectance_percent": {"450 nm": 43, "550 nm": 48, "633 nm": 52, "650 nm": 53}, "permittivity_at_633_nm": {"ε1": -2.1, "ε2": 15}, "interband_ε2": {"0.5 eV": 51, "0.75 eV": 51, "1 eV": 42, "1.25 eV": 29, "1.5 eV": 19, "2 eV": 14, "3 eV": 9.5, "5 eV": 8.9}, "plasmonic_quality_−ε1/ε2_at_633_nm": 0.14, "colour_CIELAB": {"L*": 75, "a*": 0, "b*": 6, "C*": 6}, "sunlight_absorbed_by_an_opaque_piece_percent": 43, "daylight_through_a_10_nm_film_percent": 31, "width_of_hyperbolic_range_eV": 0.0, "absorption_of_a_small_sphere_in_water_um2_per_um3": {"400 to 700 nm": 20, "700 to 1350 nm": 6.0}, "mean_interband_ε2_from_800_to_2500_nm": 39}, "ground_state": {"method": "r²SCAN", "program": "dft", "energy_above_hull_meV_per_atom": 54, "magnetic_order": "ferromagnetic"}, "notes_on_the_results": {"notes": ["The free electrons' plasma energy is 4.16 eV (4.5 across c and 3.3 along c). The plasmon is given for light polarised across c, where the crystal conducts best. That polarisation's ε₁ first rises through zero at 2.76 eV, but with an ε₂ of 10 that is too damped to count as a plasmon. The lowest zero that is sharp, or has little loss, is the plasmon at 14.18 eV.", "Up to 8 eV, the mean ε₂ of the transitions between bands has a local peak of 56 at 0.6 eV. For light polarised across c, the ε₂ of the transitions between bands is already over 1 at 0.3 eV, the lowest energy that is looked at, so no onset is given. A clear window, in which it stays under 1 just above the plasmon, is looked for only where the plasmon lies under 5 eV.", "The absorption of a small sphere of it in water has no strong, clear peak between 0.5 and 5 eV, but rises to 48 μm² per μm³ by 5 eV. The sphere's plasmon needs ε₁ near −3.5 and a small ε₂.", "From 0.35 eV to 0.61 eV, ε₁ is negative for one polarisation and positive for another, and that is the widest of several such stretches. But to count as hyperbolic it has to be larger in size than ε₂ in both, and no such range is 0.05 eV wide. Within that stretch it comes nearest at 0.44 eV, where ε is −55 + 57i across c and 33 + 71i along c."]}, "run_times": {"this_property": ["r²SCAN single point with independent-particle optics (4 atoms, 3,072 k-points, 1,536-point k-mesh for the optics, 70 bands, k·p interpolation between the k-points, spin-polarised): 88 s on 4 vCPUs (AMD EPYC)."]}}